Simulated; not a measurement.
{"formula": "CuMnSn2Se5", "space_group": "Cmc2_1", "property": "electric field gradients and quadrupole couplings", "method": {"name": "r²SCAN", "program": "dft", "known_error": "In our tests on 74 crystals, none a known magnet or with a U, 83 quadrupole couplings lay typically 10% from the measured ones, but small ones can be far off, and in four salts with nearly degenerate d orbitals Fe's Mössbauer splittings were mostly 1.6 to 3 times too large."}, "notes": ["The gradients are for atoms at rest. Vzz is the tensor's principal value of largest size. A coupling is the size of eQVzz/h, for the isotope's tabulated quadrupole moment Q (Stone, IAEA, INDC(NDS)-0833, 2021). A site's number counts its element's sites in the structure's order.", "Spin–orbit coupling is left out, which can move the gradients at and beside Sn. In our tests it moved some heavy elements' by next to nothing, and Bi's in Bi₂Se₃ by over half.", "The gradients are those of the magnetic state, whose order, uneven filling of the orbitals or slight distortion can give a site a gradient or an asymmetry that the structure's symmetry forbids. Where it makes a site's atoms differ, the largest is given. An NQR line leaves out the hyperfine field of that order, which would split it.", "The remaining notes are on the crystal's structure and ground state.", "A non-collinear magnetic order, of which none was calculated, may be lower.", "Without a U, r²SCAN can turn an insulating sulfide or selenide with moments into a metal, as r²SCAN did GaV₄S₈ in our tests, though most such metals had no gap in HSE06 either.", "r²SCAN can give a metal moments that are too large, or that the real one lacks, and can choose the wrong order."], "caution": "Some of these results are doubtful; see the notes after them.", "structure": {"cell": {"a": 3.804, "b": 17.121, "c": 12.949}, "sites": [["Cu", "4a", 0, 0.082, 0], ["Mn", "4a", 0, 0.2722, 0.4211], ["Sn", "4a", 0, 0.3946, 0.1815], ["Sn", "4a", 0, 0.4081, 0.8156], ["Se", "4a", 0, 0.021, 0.1657], ["Se", "4a", 0, 0.1257, 0.4562], ["Se", "4a", 0, 0.2154, 0.047], ["Se", "4a", 0, 0.2416, 0.7856], ["Se", "4a", 0, 0.4363, 0.3903]], "relaxed_in": "r²SCAN", "starting_structure": "a calculated one from the Alexandria database"}, "values": {"sites": {"Cu": {"Vzz_1e21_V_per_m2": 0.69, "asymmetry": 0.84, "Vzz_axis": "at 12° to its shortest bond (to Se)", "isotope": "63Cu", "quadrupole_coupling_size_MHz": 3.66, "highest_NQR_line_MHz": 2.03}, "Mn": {"Vzz_1e21_V_per_m2": 1.54, "asymmetry": 0.86, "isotope": "55Mn", "quadrupole_coupling_size_MHz": 12.3, "highest_NQR_line_MHz": 3.33}, "Sn1": {"Vzz_1e21_V_per_m2": -7.89, "asymmetry": 0.0}, "Sn2": {"Vzz_1e21_V_per_m2": 3.88, "asymmetry": 0.31}, "Se1": {"Vzz_1e21_V_per_m2": 9.25, "asymmetry": 0.61}, "Se2": {"Vzz_1e21_V_per_m2": 10.6, "asymmetry": 0.3}, "Se3": {"Vzz_1e21_V_per_m2": -7.71, "asymmetry": 0.09}, "Se4": {"Vzz_1e21_V_per_m2": 9.35, "asymmetry": 0.13}, "Se5": {"Vzz_1e21_V_per_m2": 9.6, "asymmetry": 0.95}}}, "ground_state": {"method": "r²SCAN", "program": "dft", "energy_above_hull_meV_per_atom": 125, "magnetic_order": "ferromagnetic"}, "notes_on_the_results": {"notes": ["By Löwdin's projections, Cu's d orbitals hold 9.70 electrons, and dxy + dx²−y² − (dxz + dyz)/2 − dz² is +0.04, with z along the axis of Vzz. These counts move charge from anions to cations, so they compare only between sites with like neighbours, and to about 0.03 electron. A positive imbalance makes Vzz more positive, but uneven p orbitals, which aren't counted, often outweigh it.", "At Mn, Sn1, Sn2, Se1, Se2, Se3, Se4 and Se5, a coarser mesh of k-points may change the gradient by up to a quarter, or by 0.04 × 10²¹ V/m² where it is small.", "Where the asymmetry is near 1, Vzz's sign and axis say little."]}, "run_times": {"this_property": ["r²SCAN single point with electric field gradients, 2 runs (18 atoms, spin-polarised): 4.0 min (240 k-points) and 4.7 min (480 k-points) on 16 vCPUs.", "r²SCAN single point (18 atoms, 300 k-points, spin-polarised): 7.0 min on 16 vCPUs (Intel Xeon).", "Together these used 4.2 vCPU-hours."]}}